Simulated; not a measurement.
{"formula": "Ca2Ir3As4", "space_group": "Fmmm", "property": "Bader charges", "method": {"name": "r²SCAN, with Bader's analysis of the density", "program": "our DFT code", "known_error": "In our tests on over 100 crystals, our DFT code's and VASP's mean charges of an element differed by 0.01 e in the median, and by about 0.3 e at most, in perchlorates, where our DFT code's match a calculation with all the electrons."}, "notes": ["Sites are numbered by element in the order of the structure's list, and are given only where an element's atoms differ by 0.05 e or more.", "A Bader charge is not an oxidation state: in a salt it's usually smaller, and in an alloy it also counts how the atoms share the space.", "Our own script averages the atoms' charges, and gives any maximum of the density on a bond between two like atoms of a non-metal or metalloid to those atoms.", "Electrons between the atoms, as in an electride, count as an atom's unless the density has a maximum there.", "The values leave out spin–orbit coupling."], "values": {"mean_charges_e": {"Ca": 1.46, "Ir": -0.59, "As": -0.29}, "charges_of_unlike_sites_e": {"Ir1": -0.67, "Ir2": -0.55}, "mean_basin_volumes_Å3": {"Ca": 13.8, "Ir": 20.1, "As": 22.2}}, "structure": {"cell": {"a": 5.635, "b": 9.978, "c": 12.573}, "sites": [["Ca", "8i", 0, 0, 0.3662], ["Ir", "4a", 0, 0, 0], ["Ir", "8e", 0.25, 0.25, 0], ["As", "16m", 0, 0.16, 0.1478]], "relaxed_in": "r²SCAN", "starting_structure": "a calculated one from the Alexandria database"}, "ground_state": {"method": "r²SCAN", "program": "our DFT code", "energy_above_hull_meV_per_atom": 121, "magnetic_order": "none"}, "run_times": {"this_property": ["Our DFT code, r²SCAN single point with Bader charges (9 atoms, 500 k-points): 73 s on 4 vCPUs (Intel Xeon)."]}}